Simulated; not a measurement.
{"property": "adsorption energy", "adsorbate": "BCl3", "adsorbate_name": "boron trichloride", "adsorbate_formula": "BCl3", "surface": "dried amorphous SiO₂, with strained, exposed Si and 1.4 free OH per nm²", "series": ["Adsorption of chlorinating gases on dried amorphous SiO₂, with strained, exposed Si and 1.4 free OH per nm², changing the gas", "Adsorption of BCl3 on amorphous SiO₂, changing how the surface is ended"], "definition": "The energy of the slab with one adsorbate, less those of the relaxed clean slab and the free adsorbate, so that a negative one means binding. It has no zero-point, thermal or spin–orbit term.", "method": "Plane-wave PAW DFT in our DFT code, with a dipole correction and Gaussian smearing of 0.01 eV, extrapolated to none. r²SCAN+rVV10 relaxed the slabs at a cutoff of 570 eV with the Γ point. rev-vdW-DF2, RPBE-D3, HSE06-D3 and ωB97M-V are self-consistent single points on those structures, at 510 eV (570 for ωB97M-V). D3 is the dftd3 library's, with zero damping for RPBE and Becke–Johnson damping for HSE06. VASP 6.6.1 repeated the main single points at 600 eV, from two starts of the spins and with a free moment. The free adsorbate is in a box, at Γ. Our DFT code's cutoffs are the middle of a smooth edge, and its single points have its search for lower electronic states. The slab's runs have no spin, and that with the adsorbate was tested for a magnetic state.", "slab": "The slab was cut from a glass that the learned potential PET-MAD-S 1.6 quenched from the melt, and that r²SCAN+rVV10 relaxed to zero stress. Its lower part is held, and the cut bonds there are capped with H or OH. That potential chose which silanols to condense, and annealed the top, and r²SCAN+rVV10 then chose among several forms. Its cell has 58 O, 29 Si and 8 H, and one adsorbate on one side, which is 0.69 per nm².", "search": "The learned potential PET-MAD with D3 and another learned potential proposed poses from 208 starts and 48 further moves. DFT took a few steps in 13 trials, and went on to relax 6. The search was for the whole molecule, and didn't look for its reactions, whose products may lie much lower. Starts were put in contact, so a barrier may lie between the gas and a structure here.", "known_errors": "Against 14 measured energies of small molecules on hydroxylated silica, r²SCAN+rVV10 failed our check. It missed them by 0.51 eV on average (95% of their mean), mostly binding too strongly, and changes between like cases by 0.30 eV (326%). The other methods' errors in the energies were 83% in rev-vdW-DF2, 78% in RPBE-D3, 101% in HSE06-D3 and 93% in ωB97M-V. All but one of those cases set a powder against the best site of a small patch of glass, which has deep hollows and strained Si. They leave out additions across a Si–O bond, by a rule made after the first results. On quartz, the one crystal, r²SCAN+rVV10's error was 5%. None of those adsorbates had B or Cl. In 76 adsorptions of molecules on silicon and, less often, its oxide and nitride, mostly weak ones, the mean differences from our values corrected to CCSD(T) were 8% (0.05 eV) for r²SCAN+rVV10, 10% for rev-vdW-DF2, 12% for ωB97M-V, 15% for RPBE-D3 and 17% for HSE06-D3. In 70 random cases, two searches that were at least as thorough as this one differed by over 0.05 eV in five (by up to 1.2 eV, or about 50%), and in a sixth only one of them found a minimum with the molecule whole. So a lower structure is missed in a few per cent or more. In 25 cases, 1.3 to 2 times the area moved the energy by 0.02 eV on average (1%), and 0.19 at most. In 27 cases on nine crystalline faces, a slab half as thick again moved it by 0.01 eV on average (1%) and 0.08 at most, but on rutile TiO₂(110) the thickness moved it by up to 0.3 eV (12%). ", "notes": ["This is one patch of 1.5 nm² of one glass, whose sites differ from each other and from other patches'. It has strained small rings, and hollows about 5 Å deep. Its two silanols are a vicinal pair, with no hydrogen bond. One top Si is strongly flattened, and may be unusually reactive.", "The energies here count from a higher, metastable form."], "adsorption_energy_eV": {"r²SCAN+rVV10": -0.55, "rev-vdW-DF2": -0.41, "RPBE-D3": -0.28, "HSE06-D3": -0.61, "ωB97M-V": -0.63, "r²SCAN+rVV10 in VASP": -0.53}, "lower_product_from_another_start": {"about": "So in r²SCAN+rVV10 the whole adsorbate is at best metastable. The barrier to this wasn't calculated and may be high, and other products may lie lower.", "binding": "It is split into BCl2 (bonded to the surface's O) and Cl (bonded to the surface's Si). Within the adsorbate 1 B–Cl bond opened. Within the slab 1 Si–O bond opened."}, "log10_of_the_desorption_rate_per_s": {"about": "Only an estimate, which takes the binding energy for the barrier. Its prefactor of 1e16 per second is assumed, and could be off by two or three powers of ten. Each 0.1 eV of error in the energy is about another, and r²SCAN+rVV10 mostly binds too strongly, so the true rate is probably higher, and may lie outside the range. A reaction may come first.", "150 °C": {"r²SCAN+rVV10": 9, "range_over_the_functionals": [8, 13]}, "300 °C": {"r²SCAN+rVV10": 11, "range_over_the_functionals": [10, 14]}}, "in_r²SCAN+rVV10": {"geometry": {"about": "A bond here is a distance within 0.4 Å of the sum of two covalent radii, or 0.3 Å with H.", "binding": "Its B is bonded to 1 O of the surface.", "bonds_to_the_surface": {"adsorbate B (which had bonds to 3 Cl) to surface O (which had bonds to 1 H and 1 Si)": {"ang": [1.63], "bond_index_ICOBI": [0.58]}}, "height_of_its_lowest_Cl_over_the_outermost_O_ang": -1.17, "its_most_changed_bonds_free_and_adsorbed_ang": {"B–Cl": [[1.739, 1.833], [1.739, 1.823], [1.739, 1.805]]}, "angles_free_and_adsorbed_deg": {"at its bonded B": [[120.0, 120.0, 120.0], [113.6, 113.8, 113.9]]}, "largest_move_in_the_slab_but_for_H_ang": {"Si": 0.12}, "shortest_distance_to_its_periodic_images_ang": 9.44}, "parts_of_the_energy_eV": {"straining_the_slab": 0.24, "straining_the_adsorbate": 0.92, "joining_the_two_in_those_shapes": -1.71}, "rVV10's_term_within_the_whole_eV": -0.32, "bader_charges_e": {"net_on_the_adsorbate's_atoms": -0.03, "at_its_closest_bonds_before_and_after": {"adsorbate B (which had bonds to 3 Cl)": [2.12, 2.15], "surface O (which had bonds to 1 H and 1 Si)": [-1.43, -1.48]}}, "dipole_of_the_free_adsorbate_debye": 0.0, "shift_of_the_vacuum_level_on_adsorption_eV": 0.33, "vibrations": {"about": "Harmonic and unscaled. The slab is fixed but for atoms bonded to the adsorbate (unless 6.5 or more times as heavy as their partner), so some modes are partly the slab's. The zero-point change is with all of it fixed. The adsorbed list has only modes with over 12% of their kinetic energy on the adsorbate. Modes against the surface are rough, and those under 100 cm⁻¹ aren't listed.", "free_per_cm": [956, 953, 471, 455, 254, 254], "adsorbed_per_cm": [800, 776, 564, 377, 348, 274, 224, 161, 131, 116], "change_of_zero_point_energy_on_adsorption_eV": 0.02}, "other_relaxed_structures": [{"binding": "No atom of it is within bonding distance of the surface, and it has no ordinary hydrogen bond.", "energy_from_the_same_zero_eV": -0.52}, {"binding": "No atom of it is within bonding distance of the surface. It accepts 1 hydrogen bond.", "energy_from_the_same_zero_eV": -0.46}], "structure": {"about": "In Å, from the slab's nearest atom, with z along the outward normal.", "cell_ang": [[12.048, 0.0, 0.0], [-0.184, 12.041, 0.0], [0.0, 0.0, 31.0]], "adsorbate": ["B -1.55 -0.26 0.42", "Cl -2.15 1.45 0.66", "Cl -1.52 -1.25 1.93", "Cl -2.31 -1.12 -1.00"], "nearest_atoms_of_the_slab": ["O 0.00 0.00 0.00", "H 0.20 0.94 0.12", "Si 1.05 -0.99 -0.90", "O 0.64 -2.46 -0.35", "O -4.83 2.97 -0.74", "O -2.43 4.56 -0.74", "O 0.79 -0.70 -2.47", "O -3.18 0.51 -3.95", "O -0.82 1.27 -3.09", "Si -3.67 3.82 -1.58", "O -2.98 2.78 -2.61", "O -5.34 0.70 -1.91", "O -0.06 -3.63 -2.41", "O -5.50 -1.99 -2.92", "Si 0.25 -3.99 -0.86"]}}, "orbital_levels_from_the_vacuum_eV": {"about": "A thin slab's edges differ from a thick crystal's, and may be those of either face. An empty level within 1.2 eV of the vacuum is left out.", "r²SCAN+rVV10": {"clean_slab_over_the_whole_zone": {"highest_filled": -8.0, "lowest_empty": -2.19}, "free_adsorbate": {"highest_filled": -8.0, "lowest_empty": -2.4}, "with_the_adsorbate_on_the_mesh": {"highest_filled": -7.39, "lowest_empty": -2.55, "shares_of_those_on_the_adsorbate": [0.98, 0.02]}}, "HSE06": {"clean_slab_over_the_whole_zone": {"highest_filled": -8.93, "lowest_empty": -2.01}, "free_adsorbate": {"highest_filled": -8.71, "lowest_empty": -2.19}, "with_the_adsorbate_on_the_mesh": {"highest_filled": -8.04, "lowest_empty": -2.35, "shares_of_those_on_the_adsorbate": [0.98, 0.02]}}}, "runs_below": "They are those on the slab with its adsorbate, and any that ran out of memory. The references' had like inputs, and are left out with their warnings. The first steps were stopped after six on purpose, which our DFT code can call a failure.", "run_times": ["relaxations with a learned potential, and not DFT (99 atoms): 41 s on one shared H100.", "search for poses with the learned potential PET-MAD-S 1.6.0 and D3 (99 atoms): 990 s on 16 vCPUs (Intel Xeon).", "r²SCAN+rVV10 first steps from several poses in our DFT code, 4 runs (99 atoms): 160 to 294 s each on 8 vCPUs (AMD EPYC).", "r²SCAN+rVV10 relaxation in our DFT code, 5 runs (99 atoms): 30 to 112 s each on 8 vCPUs (AMD EPYC, Intel Xeon).", "r²SCAN+rVV10 forces at displaced structures, for vibrations, in our DFT code (99 atoms): 786 s on 8 vCPUs (AMD EPYC).", "r²SCAN+rVV10 single point in our DFT code, 4 runs (99 atoms): 112 to 227 s each on 8 vCPUs (AMD EPYC).", "rev-vdW-DF2 and RPBE single points in our DFT code, 2 runs (99 atoms): 37 to 47 s each on 8 vCPUs (AMD EPYC).", "HSE06 single point in our DFT code, 2 runs (99 atoms): 12 to 17 s each on one H200.", "ωB97M-V single point in our DFT code, 2 runs (99 atoms): 21 to 22 s each on one H200."]}